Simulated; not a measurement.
{"formula": "Sr2InSbSe5", "space_group": "Cmc2_1", "property": "orbital make-up of the electronic states", "method": {"name": "r²SCAN+rVV10, with Löwdin's projections of the states", "program": "our DFT code", "known_error": "In our tests on 61 crystals, our DFT code and VASP agreed within 0.05 eV on a centre and 1 point on a share nine times in ten, but another choice of orbitals often changes a share by 10 to 60% of itself, and typically moves a centre by 0.1 eV, or by 0.3 for an early metal's d and 0.7 for a metal's p."}, "notes": ["Our DFT code projects the states on free atoms' orbitals, made orthogonal by Löwdin's method, and our own script averages over energy, so counts and shares are approximate.", "A shell's centre is the mean energy of the middle 80% of its filled states, over all its element's atoms, and its marks are the means around their 10% and 90% points. Its count includes its share of the bonds, so a formally empty shell has one too.", "Energies are from the valence-band top, and states are counted down to −17 eV. A shell may have gaps between its marks, so its centre is a mean and needn't be a level. Weight in a distant band can pull a mark far out, and the centre too.", "The shares of the highest filled and the lowest empty state are means over any states that are degenerate with them. Those within 0.3 eV can differ, since a flatter band nearby can outweigh that state.", "The rest of the states lies in shells that aren't named, such as most elements' outer s, or in no orbital, as between the atoms. Most metals' empty p shells aren't projected on, so their neighbours' counts and shares take in part of that weight.", "The empty d shell of Sr is projected on for the shares, and not for the counts.", "The d shell of Sr is wide enough to take in part of the neighbours' states, so its weight in the filled states can be too high.", "These states are calculated without spin–orbit coupling, which would split In 5p, Sb 5p and Se 4p.", "The remaining notes are on the crystal's structure and ground state.", "Without spin–orbit coupling, a narrow gap in r²SCAN+rVV10 of a compound of Sb, Te, Hg or Tl can be too wide as well as too narrow."], "values": {"filled_shells": {"In 5s": {"electrons_per_atom": 1.0, "centre_eV": -6.48, "lower_mark_eV": -13.1, "upper_mark_eV": -3.8}, "In 5p": {"electrons_per_atom": 1.6, "centre_eV": null, "lower_mark_eV": null, "upper_mark_eV": -1.7}, "Sb 5s": {"electrons_per_atom": 1.9, "centre_eV": -8.2, "lower_mark_eV": -12.8, "upper_mark_eV": -0.8}, "Sb 5p": {"electrons_per_atom": 2.4, "centre_eV": null, "lower_mark_eV": null, "upper_mark_eV": -2.1}, "Se 4p": {"electrons_per_atom": 4.9, "centre_eV": -2.41, "lower_mark_eV": -4.6, "upper_mark_eV": -1.1}}, "shares_within_0.3_eV_of_the_valence_band_top_percent": {"Se 4p": 73, "Sb 5s": 16, "Sb 5p": 4, "Sr 4d": 4, "In 5p": 1, "the rest": 2}, "shares_within_0.3_eV_of_the_conduction_band_bottom_percent": {"Sb 5p": 32, "Se 4p": 23, "In 5s": 17, "Sr 4d": 6, "In 5p": 4, "the rest": 17}, "shares_of_the_highest_filled_state_percent": {"Se 4p": 74, "Sb 5s": 17, "Sb 5p": 3, "Sr 4d": 3, "In 5p": 1, "the rest": 2}, "shares_of_the_lowest_empty_state_percent": {"In 5s": 41, "Se 4p": 24, "In 5p": 6, "Sb 5p": 5, "Sr 4d": 4, "the rest": 20}}, "structure": {"cell": {"a": 4.192, "b": 18.493, "c": 12.849}, "sites": [["Sr", "4a", 0, 0.1113, 0], ["Sr", "4a", 0, 0.1285, 0.3738], ["In", "4a", 0, 0.4405, 0.2381], ["Sb", "4a", 0, 0.2181, 0.6616], ["Se", "4a", 0, 0.0445, 0.621], ["Se", "4a", 0, 0.2807, 0.0143], ["Se", "4a", 0, 0.3099, 0.3237], ["Se", "4a", 0, 0.3593, 0.6838], ["Se", "4a", 0, 0.4949, 0.9125]], "relaxed_in": "r²SCAN+rVV10", "starting_structure": "a calculated one from the Alexandria database"}, "ground_state": {"method": "r²SCAN+rVV10", "program": "our DFT code", "energy_above_hull_meV_per_atom": 7, "magnetic_order": "none"}, "notes_on_the_results": {"notes": ["Part of In 5p lies far down, among the s bands, which pull its lower mark down to −12.9 eV, and can pull its centre too, which comes out at −5.84 eV, so neither is given as a value.", "Part of Sb 5p lies far down, among the s bands, which pull its lower mark down to −10.9 eV, and can pull its centre too, which comes out at −4.31 eV, so neither is given as a value."]}, "run_times": {"this_property": ["Our DFT code, r²SCAN+rVV10 single point with density of states, 2 runs (18 atoms, 108 k-points, 980-point k-mesh for the density of states): 3.2 to 3.6 min each on 16 vCPUs (AMD EPYC).", "Of these, the runs added for the analysis of the shells (methods run: r²SCAN+rVV10) used 57 vCPU-minutes.", "Of these, the runs added for the analysis of the band edges (methods run: r²SCAN+rVV10) used 52 vCPU-minutes.", "A calculation may also rest on runs that weren't added for it."]}}